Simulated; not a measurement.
{"step": "Al(CH3CH(CH2)CH3)2* + Ta(CH3)3Cl2* → Al(CH3CH(CH2)CH3)2Cl* + Ta(CH3)3Cl*", "abbreviations": {"CH3CH(CH2)CH3": "isobutyl, C4H9"}, "face": "Al₃Ta(110)", "about": "Part of a network of reactions for the thermal atomic layer deposition of Al3Ta on itself. The slab was cut from the crystal at rev-vdW-DF2's lattice (a = 3.846, c = 8.550 Å), and is 8.1 Å thick, with its lowest 57% of atoms held and Al outermost. In rev-vdW-DF2 it had the lowest surface energy of 23 endings of 9 low-index faces that aren't polar, each in its smallest cell, at chemical potentials midway between those of the film's equilibria with its two neighbouring solids. In rev-vdW-DF2's tests of this slab with Cl, CO and an adatom, a finer k-mesh than the energies' moved an energy of adsorption by up to 0.01 eV (0.7%), a wider cell (where the site was the same) by 0.01 eV (0.6%), and more held layers by 0.04 eV (2.3%), where the percentages are of those energies' mean size.", "method": "Plane-wave PAW DFT in our DFT code. rev-vdW-DF2 made the structures and vibrations, from starts that learned potentials proposed, and r²SCAN+rVV10, optB88-vdW and RPBE are single points on those structures. optB88-vdW is close kin to rev-vdW-DF2, so their agreement shows little, and RPBE has no dispersion, so it binds large fragments too weakly. A star marks what is adsorbed. Each fragment is alone in its cell on a clean face, where a film that grows is crowded and rough. Energies are electronic, with no zero-point energy unless they say so. The slab is Al88Ta24, with its lowest 64 atoms held, in a cell of 1.86 nm² by 27.5 Å, with a dipole correction. Its k-mesh is 2×2 shifted for structures and 3×3 shifted for energies, which are extrapolated from a Gaussian smearing of 0.2 eV. Each energy had a search for lower electronic states. rev-vdW-DF2's also tested for a magnet, and the other methods have spin only where it found one. Wavenumbers are with the slab held still, so by the reduced mass the stretch of a bond to one of its atoms is too low, by up to about half where that atom is much the lighter. Reactants and products are each at their lowest found, and apart, from runs that aren't among those timed here. For a metal complex that any cycle doses, a whole silane, H2, O2, O3 and N2O, that is only among the forms in which it lands from the gas. Atoms count as bonded within 1.22 times the sum of their covalent radii plus 0.1 Å, and hollows of different stacking aren't told apart.", "search": "The learned potential PET-MAD began 18 scans and 40 guesses with the bonds half made, and refined the lowest, which it also tried at 24 other places. Another learned potential climbed from 32 copies of the lowest tops. DFT tried 2 of the lowest paths, and a lower one may exist. Moves between sites and conformers are taken to be faster than the step. One calculator jumped between all these structures, which is the likely cause of any warning on its trajectory's energy.", "known_errors": ["Against 15 barriers of small molecules on Ru, Rh, Ir and NiAl, derived from measurements (three are those of functionals that match molecular beams, one of them RPBE), the mean absolute error was 0.41 eV (46% of the mean size) in rev-vdW-DF2, 0.50 (55%) in r²SCAN+rVV10, 0.35 (39%) in optB88-vdW and 0.16 (18%) in RPBE. On average rev-vdW-DF2 put the 7 from the gas 0.56 eV (77%) too low, the 5 splittings on the surface 0.29 eV (31%) too low and the 3 recombinations 0.28 eV (22%) too high. In rev-vdW-DF2, 29 differences between them of over 0.2 eV (0.87 on average) were 58% off, and 86% had the right sign. So rev-vdW-DF2 missed our pass mark (0.2 eV and 25%, with differences under 50% off and 85% right in sign). RPBE met it. Trends between faces are barely tested. No measured case had a halogen, a precursor or a large ligand, or was on Mo or a silicide.", "In all 26 whole reactions that were checked against tabulated enthalpies (of metal halides, carbonyls and RuO₄), all four methods put the way from the gaseous precursor to the film too far uphill, by a mean 1.6 to 1.9 eV a molecule (47% to 57% of the mean size). Their spread doesn't show this error, and how it's shared among the steps is unknown.", "A random 162 steps were searched again on PET-MAD alone, about three times as hard and from another seed. In rev-vdW-DF2 its top was over 0.1 eV lower (about 14% of a typical barrier) in 24, and that much higher in 11. Only 10 of the lower ones were converged saddles that lead to the products, and those were at most 0.5 eV lower.", "As a test of the program alone, VASP made r²SCAN+rVV10 single points on the same structures for 1099 steps of smaller fragments without spin. Its barriers differed from our DFT code's by a mean 0.004 eV (0.6% of their mean size), and by at most 0.03."], "outcome": "The top is a saddle that was converged on DFT's forces, with a negative curvature along its mode. DFT relaxations from its two sides gave the structures before and after it. Those could stop at 0.05 eV/Å, so either may be a shelf and no true minimum.", "top_above_the_reactants_eV": {"rev-vdW-DF2": -0.7, "r²SCAN+rVV10": -0.69, "optB88-vdW": -0.58, "RPBE": 0.32, "range": "1.02 eV, 178% of their mean size (0.12 eV without RPBE)"}, "reaction_energy_eV": {"rev-vdW-DF2": -2.19, "r²SCAN+rVV10": -2.3, "optB88-vdW": -2.0, "RPBE": -1.32, "range": "0.98 eV, 50% of their mean size (0.30 eV without RPBE)", "signs": "agree"}, "rates": {"about": "By transition-state theory, at kT/h over the highest in free energy of the top and the two sides, with no tunnelling, diffusion or count of equivalent paths. Where two fragments meet, a constant is per site, and is to be multiplied by both coverages. The adsorbate's atoms vibrate harmonically on a rigid slab, with imaginary modes and those under 50 cm⁻¹ raised to that, which understates the entropy of what is loosely bound.", "°C": [200, 300, 400], "forward": {"rev-vdW-DF2_zero_point_change_to_the_top_eV": 0.04, "rev-vdW-DF2_prefactor_over_the_top_at_300_°C_per_s": "4.1e+09", "log10_rate_constant_per_s": {"rev-vdW-DF2": [13.0, 13.1, 13.1], "r²SCAN+rVV10": [13.0, 13.1, 13.1], "optB88-vdW": [13.0, 13.1, 13.1], "RPBE": [5.8, 6.4, 6.8], "range": [7.2, 6.7, 6.3], "range_without_RPBE": [0.0, 0.0, 0.0]}}, "backward": {"rev-vdW-DF2_zero_point_change_to_the_top_eV": 0.0, "rev-vdW-DF2_prefactor_over_the_top_at_300_°C_per_s": "8.0e+12", "log10_rate_constant_per_s": {"rev-vdW-DF2": [-6.7, -2.5, 0.4], "r²SCAN+rVV10": [-7.9, -3.5, -0.5], "optB88-vdW": [-4.7, -0.9, 1.8], "RPBE": [-4.7, -1.6, 0.6], "range": [3.2, 2.6, 2.3], "range_without_RPBE": [3.2, 2.6, 2.3]}}}, "in_rev-vdW-DF2": {"apart": {"Al(CH3CH(CH2)CH3)2*": "Al to 3 Al and 1 Ta", "Ta(CH3)3Cl2*": "Cl to 1 Al", "Al(CH3CH(CH2)CH3)2Cl*": "Al to 2 Al and 1 Ta; C to 1 Al; Cl to 1 Al", "Ta(CH3)3Cl*": "Ta to 4 Al and 1 Ta; C to 1 Al (×3); Cl to 1 Al"}, "along_the_path": {"before": {"eV_against_the_top_on_the_structures_mesh": -0.02, "parting_Ta28–Cl41_Å": 2.6, "forming_Al1–Cl41_Å": 3.11, "bonded": "Al to 4 Al and 1 Ta; Ta to 4 Al and 1 Ta; C to 1 Al (×3); Cl to 1 Al"}, "top": {"eV_against_the_top_on_the_structures_mesh": 0.0, "parting_Ta28–Cl41_Å": 2.79, "forming_Al1–Cl41_Å": 3.07, "bonded": "Al to 4 Al and 1 Ta; Ta to 4 Al and 1 Ta; C to 1 Al (×3); Cl to 2 Al"}, "after": {"eV_against_the_top_on_the_structures_mesh": -1.45, "parting_Ta28–Cl41_Å": 5.62, "forming_Al1–Cl41_Å": 2.34, "bonded": "Al to 4 Al and 1 Ta; C to 1 Al (×4); Ta to 4 Al and 1 Ta; Cl to 1 Al (×2)"}}, "at_the_top": {"bonds_to_the_slab_Å": {"Al1–Ta(s)": [2.9], "Al1–Al(s)": [3.07, 3.07, 3.09, 3.12], "Ta28–Al(s)": [2.81, 2.81, 2.9, 2.99], "Ta28–Ta(s)": [2.82], "C29–Al(s)": [2.23], "C33–Al(s)": [2.12], "C37–Al(s)": [2.07], "Cl41–Al(s)": [2.4, 2.78]}, "own_bonds_Å": {"Al1–C2": 2.01, "C2–C5": 1.54, "C5–C7": 1.53, "C5–C11": 1.53, "Al1–C15": 2.02, "C15–C18": 1.53, "C18–C20": 1.53, "C18–C24": 1.53, "Ta28–C29": 2.33, "Ta28–C33": 2.44, "Ta28–C37": 2.54, "Ta28–Cl41": 2.79, "Ta28–Cl42": 2.59}, "bader_charge_e": -2.25, "bader_charges_e": {"Al1": 1.58, "C2": -0.67, "C5": 0.08, "C7": 0.02, "C11": 0.02, "C15": -0.66, "C18": 0.08, "C20": 0.02, "C24": 0.01, "Ta28": 1.17, "C29": -0.72, "C33": -0.74, "C37": -0.81, "Cl41": -0.82, "Cl42": -0.65}, "work_function_eV": {"clean": 4.01, "with_it": 4.42}, "d_band_centre_of_the_bonded_atoms_when_clean_eV": 0.47, "largest_move_of_a_slab_atom_Å": 0.23, "wavenumbers_cm-1": "25i 24 37 48 56 63 64 68 74 80 89 99 103 115 117 125 125 144 161 162 178 192 214 223 223 230 240 244 252 264 273 288 292 309 317 328 339 367 376 380 406 408 411 414 494 519 573 578 600 609 653 672 676 685 803 806 887 891 926 927 936 937 991 1001 1042 1051 1138 1143 1154 1156 1178 1183 1197 1214 1230 1275 1291 1297 1300 1343 1343 1355 1356 1361 1362 1364 1374 1379 1382 1385 1395 1417 1425 1433 1435 1440 1446 1448 1451 2783 2790 2837 2850 2854 2864 2873 2894 2897 2900 2903 2905 2909 2921 2934 2950 2961 2963 2965 2966 2985 2986 2986 2991 2994 3021 3027", "structure_Å": "Al1 0.00 0.00 1.70; C2 1.49 -0.96 2.67; H3 1.97 -1.65 1.95; H4 0.99 -1.61 3.42; C5 2.59 -0.14 3.37; H6 2.97 0.64 2.68; C7 2.06 0.58 4.61; H8 1.67 -0.15 5.34; H9 2.85 1.16 5.11; H10 1.24 1.28 4.36; C11 3.78 -1.03 3.74; H12 4.20 -1.53 2.85; H13 4.59 -0.46 4.23; H14 3.45 -1.83 4.44; C15 -1.43 0.71 2.94; H16 -2.34 0.11 2.74; H17 -1.10 0.39 3.94; C18 -1.85 2.19 3.00; H19 -2.09 2.52 1.96; C20 -3.12 2.38 3.83; H21 -2.95 2.03 4.86; H22 -3.43 3.44 3.87; H23 -3.96 1.80 3.41; C24 -0.73 3.09 3.52; H25 -1.01 4.15 3.51; H26 0.20 2.99 2.93; H27 -0.48 2.82 4.56; Ta28 -0.57 -5.12 1.57; C29 0.03 -7.27 2.24; H30 1.10 -7.55 2.20; H31 -0.14 -6.81 3.24; H32 -0.56 -8.20 2.32; C33 -2.82 -5.75 2.27; H34 -3.64 -6.48 2.03; H35 -2.30 -6.27 3.08; H36 -3.32 -4.87 2.70; C37 1.87 -4.85 2.20; H38 1.24 -4.84 3.10; H39 2.55 -4.00 2.42; H40 2.47 -5.78 2.25; Cl41 -1.65 -2.57 1.99; Cl42 -0.68 -4.57 4.10; Ta(s) -0.02 -0.03 -1.20; Al(s) 0.27 2.53 -0.02; Al(s) -0.25 -2.57 0.04; Al(s) -2.46 -0.83 -0.01; Al(s) 2.43 0.84 -0.02; Ta(s) -0.53 -5.05 -1.25; Al(s) -0.69 -7.54 0.15; Al(s) -2.89 -5.86 0.15; Al(s) 1.85 -4.26 0.22"}}, "notes": ["Ta(CH3)3Cl2* is taken as it lands from the gas, with no full bond from its Ta to the slab. A form with one may be much lower, and may be the one in which it lands on another face.", "Whatever has over nine atoms other than H is in a wider cell than the rest. Each energy is taken against its own cell's clean slab.", "Past the top further bonds part, to give Al(CH3CH(CH2)CH3)Cl* + Ta(CH3)3Cl* + CH3CH(CH2)CH3*, so the path doesn't end at the equation's products, and any backward rate follows only from detailed balance.", "In rev-vdW-DF2, r²SCAN+rVV10, optB88-vdW the top lies below the reactants or the products, so the barrier is only the rise to the higher of those."], "doubts": ["Some of these results are doubtful; see the notes after them."], "notes_on_the_results": {"doubts": ["Al(CH3CH(CH2)CH3)2Cl* has a pose 0.11 eV lower in rev-vdW-DF2 that counts as broken, though its Al–C distance is only 2.76 Å, so its energy depends on where a bond is taken to end.", "The minimum just before the top, with the reactants side by side, lies 0.72 eV below them apart, so the barrier from there is that much higher."]}, "run_times": ["a search for a fragment's poses with the learned potential PET-MAD (139 atoms): 1,029 s on 16 vCPUs (AMD EPYC).", "a search for a step's saddles with the learned potential PET-MAD (154 atoms): 3,933 s on 16 vCPUs (AMD EPYC).", "rev-vdW-DF2 search for a saddle and its ends in our DFT code, with the learned potential PET-MAD choosing the steps (154 atoms): 6,153 s on 16 vCPUs (Intel Xeon).", "rev-vdW-DF2 relaxation of a slab in our DFT code (112 atoms): 74 s on 16 vCPUs (AMD EPYC).", "rev-vdW-DF2 single point on a slab in our DFT code, with a search for lower electronic states, 2 runs (112 atoms): 42 to 577 s each on 16 vCPUs (AMD EPYC).", "r²SCAN+rVV10 single point on a slab in our DFT code, with a search for lower electronic states, 2 runs (112 to 154 atoms): 257 to 348 s each on 16 vCPUs (AMD EPYC).", "optB88-vdW single point on a slab in our DFT code, with a search for lower electronic states, 2 runs (112 to 154 atoms): 103 to 289 s each on 16 vCPUs (AMD EPYC, Intel Xeon).", "RPBE single point on a slab in our DFT code, with a search for lower electronic states, 2 runs (112 to 154 atoms): 75 to 89 s each on 16 vCPUs (AMD EPYC, Intel Xeon).", "searches for saddles and their ends with a learned potential, and not DFT (154 atoms): 35 s on one shared H100.", "a run of our DFT code that needed more memory (154 atoms): 438 s on 16 vCPUs (Intel Xeon).", "rev-vdW-DF2 single point on a slab in our DFT code, with a search for lower electronic states (154 atoms): 361 s on 32 vCPUs (Intel Xeon).", "rev-vdW-DF2 force constants of an adsorbate by finite differences in our DFT code, 7 runs (154 atoms): 1,089 to 4,231 s each on 16 vCPUs (AMD EPYC, Intel Xeon)."]}